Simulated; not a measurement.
{"formula": "C5H5Cs", "space_group": "Pnma", "property": "band gap under pressure", "method": {"name": "r²SCAN+rVV10, from cells of slightly less and more volume with the shape and atoms relaxed, at 0 K", "program": "dft", "known_error": "In our tests of r²SCAN on nine mostly stiff crystals without moments, the gap's dE/d ln V was on average 1.0 eV from the measured one and its dE/dP 7 meV per GPa, though a soft crystal's error per GPa can be many times that."}, "notes": ["Its molecules, chains or layers are only weakly bound to one another, so the modulus, and any slope per GPa, is rough.", "The remaining notes are on the crystal's structure and ground state.", "The gap in r²SCAN+rVV10 is typically 20 to 30% too narrow, by our tests."], "values": {"gap_slope_with_pressure_meV_per_GPa": -88.6, "gap_slope_with_log_volume_eV": 1.12, "least_direct_gap_slope_with_log_volume_eV": 1.1, "hydrostatic_bulk_modulus_GPa": 12.6}, "structure": {"cell": {"a": 11.371, "b": 8.57, "c": 5.498}, "sites": [["Cs", "4c", 0.138, 0.25, 0.0188], ["C", "4c", 0.4265, 0.25, 0.0635], ["C", "8d", 0.1026, 0.6165, 0.7011], ["C", "8d", 0.1498, 0.6675, 0.9252], ["H", "4c", 0.4588, 0.25, 0.8786], ["H", "8d", 0.0904, 0.4975, 0.6394], ["H", "8d", 0.1796, 0.5954, 0.075]], "relaxed_in": "r²SCAN+rVV10", "starting_structure": "a measured one from the Crystallography Open Database"}, "ground_state": {"method": "r²SCAN+rVV10", "program": "dft", "energy_above_hull_meV_per_atom": 49, "band_gap_eV": 4.3, "magnetic_order": "none"}, "notes_on_the_results": {"notes": ["With 2% less and more volume (steps of 0.02 in ln V), and the shape and atoms relaxed, the pressure changes by +0.27 and −0.23 GPa, which is a bulk modulus of 12.6 GPa. Each 1% of volume changes a by 0.21%, b by 0.33% and c by 0.46%.", "The r²SCAN+rVV10 gap changes by −21 meV when squeezed and by +24 meV when stretched, so dE/d ln V is 1.12 eV and dE/dP is −88.6 meV per GPa.", "The least direct gap changes by −22 meV when squeezed and by +22 meV when stretched, so its dE/d ln V is 1.10 eV and its dE/dP is −87.4 meV per GPa.", "The remaining notes are on the crystal's structure and ground state.", "Its volume ends 7% smaller than in the measured structure from which it began. The calculation leaves out thermal and zero-point expansion."]}, "run_times": {"this_property": ["r²SCAN+rVV10 relaxation in a fixed cell, 8 runs (44 atoms, 90 k-points): from 15 s (2 steps) to 35 s (6 steps) on 16 vCPUs (AMD EPYC), summing to 3.1 min.", "r²SCAN+rVV10 single point with band energies, 3 runs (44 atoms): from 11 s (24 k-points, bands at 25 k-points) to 11 s (16 k-points, bands at 29 k-points) on 16 vCPUs (AMD EPYC), summing to 33 s.", "Together these used 59 vCPU-minutes."]}}